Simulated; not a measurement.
{"formula": "SrCa2(TeO3)3", "space_group": "P2_1", "property": "band gap under pressure", "method": {"name": "r²SCAN, from cells of slightly less and more volume with the shape and atoms relaxed, at 0 K", "program": "dft", "known_error": "In our tests of r²SCAN on nine mostly stiff crystals without moments, the gap's dE/d ln V was on average 1.0 eV from the measured one and its dE/dP 7 meV per GPa, though a soft crystal's error per GPa can be many times that."}, "notes": ["The slopes leave out spin–orbit coupling, which can change them.", "The remaining notes are on the crystal's structure and ground state.", "The gap in r²SCAN is typically 20 to 30% too narrow, by our tests."], "caution": "Some of these results are doubtful; see the notes after them.", "structure": {"cell": {"a": 8.726, "b": 5.718, "c": 11.349, "beta": 109.95}, "sites": [["Sr", "2a", 0.0057, 0, 0.1392], ["Ca", "2a", 0.0205, 0.9427, 0.6155], ["Ca", "2a", 0.302, 0.9937, 0.9482], ["Te", "2a", 0.2585, 0.4967, 0.1712], ["Te", "2a", 0.3072, 0.9174, 0.4798], ["Te", "2a", 0.3325, 0.4389, 0.7534], ["O", "2a", 0.0773, 0.4323, 0.2172], ["O", "2a", 0.1598, 0.1483, 0.4845], ["O", "2a", 0.1629, 0.2394, 0.7538], ["O", "2a", 0.1714, 0.7312, 0.0522], ["O", "2a", 0.1819, 0.6822, 0.5158], ["O", "2a", 0.2038, 0.2553, 0.0514], ["O", "2a", 0.2358, 0.7094, 0.7911], ["O", "2a", 0.2655, 0.8826, 0.3095], ["O", "2a", 0.4633, 0.3389, 0.9137]], "relaxed_in": "r²SCAN", "starting_structure": "a calculated one from the Materials Project"}, "values": {"gap_slope_with_pressure_meV_per_GPa": null, "gap_slope_with_log_volume_eV": null, "least_direct_gap_slope_with_log_volume_eV": 6.06, "hydrostatic_bulk_modulus_GPa": 25.4}, "ground_state": {"method": "r²SCAN", "program": "dft", "energy_above_hull_meV_per_atom": 6, "band_gap_eV": 3.78, "band_gap_with_spin_orbit_eV": 3.77, "magnetic_order": "none"}, "notes_on_the_results": {"notes": ["With 2% less and more volume (steps of 0.02 in ln V), and the shape and atoms relaxed, the pressure changes by +0.55 and −0.47 GPa, which is a bulk modulus of 25.4 GPa. Each 1% of volume changes a by 0.72%, b by 0.10% and c by 0.20%, and the angles too.", "The r²SCAN gap changes by −129 meV when squeezed and by +116 meV when stretched. Those make no single slope, as the bottom of the conduction bands moves to another k-point when stretched. The squeezed side alone gives a dE/d ln V of 6.45 eV and the stretched side 5.78, and neither counts as a result.", "The least direct gap changes by −127 meV when squeezed and by +115 meV when stretched, so its dE/d ln V is 6.06 eV and its dE/dP is −238.8 meV per GPa."]}, "run_times": {"this_property": ["r²SCAN relaxation in a fixed cell, 9 runs (30 atoms, 80 k-points): from 43 s (3 steps) to 2.4 min (7 steps) on 16 vCPUs (AMD EPYC), summing to 11 min.", "r²SCAN single point with band energies, 3 runs (30 atoms, 24 k-points): from 23 s to 27 s (both of those: bands at 32 k-points) on 16 vCPUs (AMD EPYC), summing to 76 s.", "Together these used 3.3 vCPU-hours."]}}